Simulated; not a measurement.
{"formula": "SrCu2Al", "space_group": "P6_3/mmc", "property": "Bader charges", "method": {"name": "r²SCAN, with Bader's analysis of the density", "program": "our DFT code", "known_error": "In our tests on over 100 crystals, our DFT code's and VASP's mean charges of an element differed by 0.01 e in the median, and by about 0.3 e at most, in perchlorates, where our DFT code's match a calculation with all the electrons."}, "notes": ["A Bader charge is not an oxidation state: in a salt it's usually smaller, and in an alloy it also counts how the atoms share the space.", "Our own script averages the atoms' charges, and gives any maximum of the density on a bond between two like atoms of a non-metal or metalloid to those atoms.", "Electrons between the atoms, as in an electride, count as an atom's unless the density has a maximum there."], "values": {"mean_charges_e": {"Sr": 1.35, "Cu": -1.21, "Al": 1.07}, "mean_basin_volumes_Å3": {"Sr": 21.7, "Cu": 23.6, "Al": 15.7}}, "structure": {"cell": {"a": 4.262, "c": 10.756}, "sites": [["Sr", "2c", "1/3", "2/3", 0.25], ["Cu", "4f", "1/3", "2/3", 0.5308], ["Al", "2a", 0, 0, 0]], "relaxed_in": "r²SCAN", "starting_structure": "a calculated one from the Alexandria database"}, "ground_state": {"method": "r²SCAN", "program": "our DFT code", "energy_above_hull_meV_per_atom": 0, "magnetic_order": "none"}, "run_times": {"this_property": ["Our DFT code, r²SCAN single point with Bader charges (8 atoms, 720 k-points): 29 s on 4 vCPUs (AMD EPYC)."]}}